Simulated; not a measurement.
{"formula": "Ba2H2O", "space_group": "Ibam", "property": "electric field gradients and quadrupole couplings", "method": {"name": "r²SCAN+rVV10", "program": "dft", "known_error": "In our tests on 74 crystals, 83 quadrupole couplings of various elements lay typically 10% from the measured ones, and within 25% four times in five, though small ones can be far off."}, "notes": ["The gradients are for atoms at rest. Vzz is the tensor's principal value of largest size. A coupling is the size of eQVzz/h, for the isotope's tabulated quadrupole moment Q (Stone, IAEA, INDC(NDS)-0833, 2021).", "Our tests had no ²H. Where water or a CH₃, NH₃ or NH₄ group turns, a measured coupling is an average, and can be far smaller.", "The remaining notes are on the crystal's structure and ground state.", "The gap in r²SCAN+rVV10 is typically 20 to 30% too narrow, by our tests."], "structure": {"cell": {"a": 6.868, "b": 10.405, "c": 6.62}, "sites": [["Ba", "8j", 0.1859, 0.1343, 0], ["O", "4a", 0, 0, 0.25], ["H", "8g", 0, 0.3119, 0.25]], "relaxed_in": "r²SCAN+rVV10", "starting_structure": "a calculated one from the Alexandria database"}, "values": {"sites": {"Ba": {"Vzz_1e21_V_per_m2": 16.5, "asymmetry": 0.1, "isotope": "137Ba", "quadrupole_coupling_size_MHz": 94.0, "highest_NQR_line_MHz": 47.1}, "O": {"Vzz_1e21_V_per_m2": 1.36, "asymmetry": 0.34, "Vzz_axis": "along a", "isotope": "17O", "quadrupole_coupling_size_MHz": 0.842, "highest_NQR_line_MHz": 0.247}, "H": {"Vzz_1e21_V_per_m2": 0.098, "asymmetry": 0.32, "isotope": "2H", "quadrupole_coupling_size_MHz": 0.0068, "highest_NQR_line_MHz": 0.0057}}}, "ground_state": {"method": "r²SCAN+rVV10", "program": "dft", "energy_above_hull_meV_per_atom": 81, "magnetic_order": "none"}, "notes_on_the_results": {"notes": ["By Löwdin's projections, O's p orbital along the axis of Vzz holds 1.64 electrons, and the two across it 1.66 each on average. These counts move charge from anions to cations, so they compare only between sites with like neighbours, and to about 0.03 electron. In our tests an imbalance of under 0.2 electron followed the gradient poorly."]}, "run_times": {"this_property": ["r²SCAN+rVV10 single point with electric field gradients (10 atoms, 180 k-points): 34 s on 4 vCPUs (Intel Xeon).", "r²SCAN+rVV10 single point (10 atoms, 180 k-points): 28 s on 4 vCPUs (Intel Xeon).", "Together these used 4.1 vCPU-minutes."]}}